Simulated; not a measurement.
{"formula": "Al5O3N3", "space_group": "Pmm2", "property": "surface energy and band edges", "of": {"face": "(0 1 0)", "terminations": ["AlN, with AlN at 1.55 Å and O at 2.85 Å beneath it as cut", "AlN, with O at 1.30 Å beneath it as cut"]}, "method": {"name": "r²SCAN on a slab, with HSE06 for the band edges that are marked so", "program": "dft", "known_error": "In our tests on ten faces, ionisation energies were on average 0.4 eV off in HSE06 and 0.8 in r²SCAN, and up to 1.1 and 1.7 too low (MgO), and seven faces' affinities 0.3 and 0.4 eV off on average, and up to 0.9 and 1.2; the surface energy is untested."}, "notes": ["The band edges are the crystal's own, and leave out the face's states in the gap, which either side may hold.", "The cut breaks 15.0 Al–N (1.89 to 1.92 Å) bonds per nm², for the two new faces together.", "The slab's two sides differ, so its energy and stress are their means, and any pair of numbers is in the order of the terminations.", "The slab is bare and stoichiometric. A learned potential (PET-OMat) chose its cut and starting positions, from which r²SCAN relaxed it, with its middle held. A reconstruction may have been missed.", "The remaining notes are on the crystal's structure and ground state.", "The gap in r²SCAN is typically 20 to 30% too narrow, by our tests."], "structure": {"cell": {"a": 3.059, "b": 9.286, "c": 4.369}, "sites": [["Al", "1a", 0, 0, 0], ["Al", "2g", 0, 0.3354, 0.0098], ["Al", "2h", 0.5, 0.1653, 0.5042], ["O", "1b", 0, 0.5, 0.8452], ["O", "2h", 0.5, 0.3075, 0.2291], ["N", "1c", 0.5, 0, 0.2529], ["N", "2g", 0, 0.1696, 0.7497]], "relaxed_in": "r²SCAN", "starting_structure": "a calculated one from the Alexandria database", "slab": {"atoms": 33, "thickness_A": 27.9, "surface_cell": {"a": 3.06, "b": 4.37, "gamma": 90.0}}}, "values": {"mean_surface_energy_J_per_m2": 2.4, "ionisation_energy_eV": [6.12, 5.7], "electron_affinity_eV": [1.95, 1.53], "ionisation_energy_hse06_eV": [6.84, 6.42], "electron_affinity_hse06_eV": [1.8, 1.38], "filled_surface_states_above_valence_top_eV": 0.18, "empty_surface_states_below_conduction_bottom_eV": 0.86, "mean_tensile_surface_stress_averaged_over_directions_N_per_m": -2.6, "outer_atoms_move_out_from_slab_middle_A": [{"Al": -0.18, "N": 0.02}, {"N": -0.09, "Al": -0.27}]}, "ground_state": {"method": "r²SCAN", "program": "dft", "energy_above_hull_meV_per_atom": 117, "magnetic_order": "none"}, "run_times": {"this_property": ["The learned potential PET-OMat, first guess at the structure, which DFT may not use (11 atoms): 10 s on 4 vCPUs (Intel Xeon).", "The learned potential PET-OMat, screening and relaxations of candidate slabs, 5 runs (at most 128 atoms): from 49 s (1 face) to 13 min (13 faces) on 16 vCPUs, summing to 21 min.", "r²SCAN single point, 20 runs: from 14 s (33 atoms, 35 k-points, cell with vacuum) to 6.3 min (110 atoms, 54 k-points, cell with vacuum) on 16 vCPUs, summing to 31 min.", "r²SCAN single point, 9 runs: from 8 s (11 atoms, 120 k-points) to 39 s (22 atoms, 96 k-points) on 4 vCPUs (Intel Xeon), summing to 2.9 min.", "r²SCAN single point, 2 runs: 31 s (11 atoms, 1,716 k-points) and 73 s (22 atoms, 945 k-points) on 4 vCPUs (AMD EPYC).", "r²SCAN relaxation in a fixed cell, 2 runs (24 k-points, cell with vacuum): 12 s (22 atoms, 5 steps) and 13 s (33 atoms, 3 steps) on 16 vCPUs (Intel Xeon).", "r²SCAN single point with band energies (33 atoms, 35 k-points, bands at 44 k-points, cell with vacuum): 12 s on 16 vCPUs (AMD EPYC).", "r²SCAN single point with band energies, 2 runs (11 atoms, bands at 1 k-point): 6 s (36 k-points) and 7 s (64 k-points) on 4 vCPUs (Intel Xeon).", "HSE06 single point, 2 runs: 10 s (11 atoms, 36 k-points) and 26 s (22 atoms, 12 k-points, cell with vacuum) on 16 vCPUs (Intel Xeon).", "Together these used 15 vCPU-hours.", "These runs were for 8 cuts of its faces together."]}}